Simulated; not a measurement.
{"property": "capture of carriers at a defect's level", "host": "α-quartz SiO₂", "formula": "SiO2", "space_group": "P3_221", "defect": "C on a site of Si next to C on a site of Si", "symbol": "C_Si–C_Si", "level": "(-1/-2)", "series": ["Capture at the levels of C_Si–C_Si in α-quartz SiO₂", "Capture at the (-1/-2) level of C_Si in α-quartz SiO₂, alone and with a neighbouring defect"], "method": "Every value is calculated by DFT, and not measured, in our plane-wave PAW DFT code. Each is under its method's name: the screened hybrid HSE06; DD-r²SCAN, which is r²SCAN with a share of 1/ε∞ = 0.417 of unscreened exact exchange; the middle-range hybrid HISS; or plain r²SCAN, whose gap is too narrow. The cell has 144 sites, on r²SCAN's lattice, with one mean-value k-point and smooth cutoffs centred on 510 eV (HSE06 and HISS) and 540 eV (DD-r²SCAN and r²SCAN). Each charge's start came from a search of many sites, shapes and spins in r²SCAN and HSE06, on an earlier build. HSE06 relaxed those starts. To find two states that a downhill path joins, one charge's structure is then given the other charge and relaxed. Each method relaxed both states at those spins, and followed each along the line through the minima, with closed shells kept unpolarised. Lower electronic states were searched for at both minima's structures, and not at the other points. The points take a looser SCF tolerance than the default, which moved a test's energy by under 0.2 meV. Where the carrier leaves its orbital on the defect, the difference of the two curves is extended as a straight line. Levels have Kumagai and Oba's correction (Phys. Rev. B 89, 195205), and count from that method's own band edges. The ions beyond the cell are added, as a second vibration that a point charge displaces, to the relaxation energies, Huang–Rhys factors, light, barriers and cross-sections. Cross-sections follow Alkauskas, Yan and Van de Walle (Phys. Rev. B 90, 075202), on each method's anharmonic curves. All take HSE06's electron–phonon coupling with the bands within 26 meV of the edge, uncorrected for the cell's charge, and a point charge's Sommerfeld factor at HSE06's harmonic mean mass. That analysis is by our own code. There is no spin–orbit coupling, dispersion term, vibrational entropy or narrowing of the gap by vibrations.", "lab_check": {"result": "This kind missed most of the marks that were set before it was compared with measurements. Only its levels passed. The figures are HSE06's, mostly for Si, Ge and GaN, and no gate oxide or silicon nitride was checked.", "levels": "Passed in HSE06 and DD-r²SCAN, and missed in the other two. 55 of 57 were found, and missed by 0.13 eV on average (10% of the gap), and by up to 0.67. DD-r²SCAN's missed by 0.13, HISS's by 0.18 and r²SCAN's by 0.28. Differences within a host missed by 0.14 eV, which is 90% of their mean size, though those over 0.2 eV had the right sign in 93% of pairs. The only three in oxides (Ga₂O₃ and ZnO) were all about 0.4 eV too shallow (34 to 71% of their depth). HSE06's gaps of GaN and AlN are 8% too narrow, and the other hybrids' 5 to 16% too wide. Oxides' gaps may be further off.", "relaxation_energies": "Missed. 20 were too large by 0.17 eV on average (53% of the measured mean), as an offset and not a factor, and the other hybrids' were larger still. In GaN about 0.07 eV of that comes from how the measured ones are defined. Changes within a host were good to 28%, and those over 0.1 eV had the right sign in 96% of pairs. Ten phonon energies were 37% too low, largely as they leave out the ions beyond the cell.", "light": "Missed. All 16 energies were too low, by 0.45 eV on average (17%; DD-r²SCAN's missed by 12% and HISS's by 11%) and by up to 1.3 in ZnO, though changes over 0.2 eV within a host all had the right sign. Ten widths in GaN were within 11% on average, but their order was unreliable.", "cross_sections": "Missed badly. 30 of 44 got a value. The 16 that release under three times their relaxation energy were off by a median factor of 10, and by up to 10⁵. The other 14 were off by a median factor of about 6,000, and by up to 10¹⁰ or more, nearly all too low, as were all 7 at attractive centres.", "barriers": "Missed. The cross-sections' own had a value for only 11, which missed by 0.02 eV on average, or as much as their size. Of the 16 classical barriers on the curves, 8 were under 0.1 eV, and the rest were 0.12 to 2.3 eV. So a high barrier or a small cross-section here doesn't show that the real capture is slow."}, "known_error": "A random sample, of 69 levels of 25 defects, was repeated in HSE06 in a cell about twice as large, at one k-point. In gaps over 2 eV the levels moved by 0.3% of the gap on average, the relaxation energies by 1.5% of their mean and the barriers by 5% of theirs. In narrower gaps those were 1.3%, 7% and 27%, the last mostly in a few cases. Cross-sections typically moved under twofold, but at worst by over 10⁵ (in Ge). By the later, fuller set of those repeats, about one in nine distances between the minima, and one in seven Huang–Rhys factors, moved by 10% or more. Searching 26 crossings in all coordinates changed their barriers by about 20% of their mean, and lowered 5 by over 0.1 eV. In a small cell, VASP's HSE06 repeated 172 sums of the two relaxation energies to 0.3% of their mean in the wider gaps, and to 0.5% in the narrower. In one more it ended in another electronic state, and was 55% higher. A barrier that rests on an extended curve is rough. Searching 61 defects again, with three times the random moves, found a lower state at 7 of their 183 stable charges (4%).", "definitions": "Q is the mass-weighted distance along the straight line from the higher charge's minimum (x = 0) to the lower's (x = 1). A charge's relaxation energy is its energy at the other's structure above its own minimum. Its phonon energy is from the cell's curvature along Q about that minimum, and its Huang–Rhys factor counts the phonons in its relaxation. A barrier on the curves is the least classical energy at which the two states meet, with the carrier at its band's edge. Tunnelling or a crossing off the line can make a real activation energy far lower, and a repulsive centre's field adds to it. Marcus's is (released − λ)²/4λ, for the mean relaxation energy λ, where the two are within twofold. A capture is inverted if it releases more than the final charge's relaxation energy. Light's energies are vertical ones, between the level and that band's edge. They're given where they lie in the gap and both charges keep the carrier on the defect, and don't show that it glows. A width is at half height, for a Gaussian. It takes one vibration along the line for all those in the cell, and so is narrower than they would give wherever soft and stiff ones both take part. A cross-section is for direct capture by many phonons alone, into one final structure, and is the coefficient over √(3kT/m), with the density-of-states mass. It leaves out capture through excited or hydrogen-like states, other vibrations, Auger capture and light, so a real one can be far larger. The carrier is taken to be in its band, though many oxides trap holes by themselves. A host's atom between the sites, with an empty site beside it, has sometimes just swung aside by about 1 Å, with its bonds whole. A small v is a vacancy.", "notes_with_values_in_HSE06_unless_they_name_another_method": ["Some of these results are doubtful; see the notes after them."], "band_gap_eV": {"HSE06": 7.82, "DD-r²SCAN": 10.58, "HISS": 8.97, "r²SCAN": 6.61}, "level_above_valence_band_eV": {"HSE06": 7.0, "DD-r²SCAN": 8.93, "HISS": 7.86, "r²SCAN": 6.06}, "distance_between_the_minima_u½Å": {"HSE06": 2.14, "DD-r²SCAN": 2.21, "HISS": 2.21, "r²SCAN": 2.11}, "longest_move_of_an_atom_Å": {"HSE06": 0.29, "DD-r²SCAN": 0.29, "HISS": 0.29, "r²SCAN": 0.29}, "part_of_each_relaxation_energy_from_ions_beyond_the_cell_eV": 0.33, "states": [{"charge": -1, "net_spin_μB": 1, "structure_in_HSE06": "One O lies between the sites, with 1 C at 1.35 Å, 1 Si at 1.80 Å and 3 O at 2.10 to 2.33 Å. One C lies 0.51 Å from a 4-fold site of Si, with 4 O at 1.35 to 1.43 Å. One C lies between the sites, with 3 O at 1.33 to 1.37 Å. A 4-fold site of Si is empty, 2.86 Å from the O, 3.54 Å from the C and 1.00 Å from the C. A 2-fold site of O is empty, 1.34 Å from the O, 2.05 Å from the C and 2.61 Å from the C. The two empty sites are 1.61 Å apart.", "relaxation_energy_eV": {"HSE06": 1.98, "DD-r²SCAN": 2.06, "HISS": 2.04, "r²SCAN": 1.98}, "phonon_energy_meV": {"HSE06": 52, "DD-r²SCAN": 52, "HISS": 51, "r²SCAN": 54}, "Huang_Rhys_factor": {"HSE06": 34.0, "DD-r²SCAN": 36.0, "HISS": 36.0, "r²SCAN": 33.0}}, {"charge": -2, "net_spin_μB": 0, "structure_in_HSE06": "One O lies between the sites, with 1 C at 1.35 Å, 1 Si at 1.79 Å and 3 O at 2.09 to 2.33 Å. One C lies 0.52 Å from a 4-fold site of Si, with 4 O at 1.35 to 1.43 Å. One C lies between the sites, with 3 O at 1.42 to 1.48 Å. A 4-fold site of Si is empty, 2.88 Å from the O, 3.55 Å from the C and 1.29 Å from the C. A 2-fold site of O is empty, 1.36 Å from the O, 2.06 Å from the C and 2.89 Å from the C. The two empty sites are 1.61 Å apart.", "relaxation_energy_eV": {"HSE06": 1.89, "DD-r²SCAN": 2.05, "HISS": 2.02, "r²SCAN": 1.76}, "phonon_energy_meV": {"HSE06": 57, "DD-r²SCAN": 56, "HISS": 56, "r²SCAN": 57}, "Huang_Rhys_factor": {"HSE06": 30.0, "DD-r²SCAN": 33.0, "HISS": 33.0, "r²SCAN": 28.0}}], "electron_capture": {"reaction": "C_Si–C_Si(-1) + e⁻ → C_Si–C_Si(-2)", "centre": "repulsive", "energy_released_eV": {"HSE06": 0.82, "DD-r²SCAN": 1.65, "HISS": 1.11, "r²SCAN": 0.54}, "barrier_on_the_curves_eV": {"DD-r²SCAN": 0.02}, "Marcus's_barrier_eV": {"HSE06": 0.16, "DD-r²SCAN": 0.02, "HISS": 0.1, "r²SCAN": 0.23}, "absorbed_light_that_frees_the_carrier_eV": {"HSE06": 2.8, "DD-r²SCAN": 3.71, "HISS": 3.15, "r²SCAN": 2.52}, "doubts_on_the_cross_section": "A point charge overstates the repulsion of so heavy or weakly screened a carrier.", "direct_multiphonon_cross_section_at_300_K_cm²": {"HSE06": 6.9e-21, "DD-r²SCAN": 9e-19, "HISS": 5.4e-20, "r²SCAN": 3.8e-22}, "its_range_among_the_hybrids_in_decades": 2.1, "in_HSE06": {"coupling_eV_per_u½Å": 0.098, "coupling_taken_at": "C_Si–C_Si(-2)", "Sommerfeld_factor_at_300_K": 3.5e-05, "coefficient_at_300_K_cm³_per_s": 1.2e-13, "cross_section_cm²": {"150 K": 9.4e-23, "450 K": 7.8e-20}, "its_activation_energy_near_300_K_eV": 0.16}}, "hole_capture": {"reaction": "C_Si–C_Si(-2) + h⁺ → C_Si–C_Si(-1)", "centre": "attractive", "energy_released_eV": {"HSE06": 7.0, "DD-r²SCAN": 8.93, "HISS": 7.86, "r²SCAN": 6.06}, "barrier_rests_on_an_extended_curve_in": "HSE06 and r²SCAN", "barrier_on_the_curves_eV": {"HSE06": "over 2.5", "DD-r²SCAN": "over 2.5", "HISS": "over 2.5", "r²SCAN": "over 2.5"}, "Marcus's_barrier_eV": {"HSE06": "over 2.5", "DD-r²SCAN": "over 2.5", "HISS": "over 2.5", "r²SCAN": 2.36}, "emitted_light_eV": {"HSE06": 5.02, "DD-r²SCAN": 6.87, "HISS": 5.82, "r²SCAN": 4.09}, "its_width_at_0_K_eV": {"HSE06": 0.85, "DD-r²SCAN": 0.86, "HISS": 0.86, "r²SCAN": 0.85}, "doubts_on_the_cross_section": "In HSE06 the capture releases over three times its relaxation energy, where one vibration gives far too little, and other routes usually take over. An attractive centre often captures much faster through its hydrogen-like states.", "direct_multiphonon_cross_section_at_300_K_cm²": {"HSE06": "under 1e-24", "DD-r²SCAN": "under 1e-24", "HISS": "under 1e-24", "r²SCAN": "under 1e-24"}, "in_HSE06": {"coupling_eV_per_u½Å": 0.0041, "coupling_taken_at": "C_Si–C_Si(-1)", "Sommerfeld_factor_at_300_K": 130.0}}, "agreement_between_methods": {"the_level_lies": {"in the gap's upper half": "HSE06, DD-r²SCAN, HISS and r²SCAN"}, "the_lower_barrier_on_the_curves_is": {"the electron's": "HSE06, DD-r²SCAN, HISS and r²SCAN"}, "the_electron's_capture_is": {"not inverted": "HSE06, DD-r²SCAN, HISS and r²SCAN"}, "the_hole's_capture_is": {"inverted": "HSE06, DD-r²SCAN, HISS and r²SCAN"}, "range_of_λ_among_the_hybrids_as_percent_of_its_mean": 6}, "atoms_in_HSE06": {"orbital_that_takes_the_carrier": "By Löwdin's projections at x = 0.5 and one k-point, which can make like atoms differ, it has 66% on C2 (mostly p), 8% on O2 (mostly p), 8% on O3 (mostly p) and 8% on O4 (mostly p), and 1% on the half of the atoms that is furthest from the defect.", "bonds_and_near_distances_that_change_most_Å_from_-1_to_-2": ["O4–C2 1.370 → 1.483", "O3–C2 1.363 → 1.473", "O2–C2 1.335 → 1.424", "Si2–O3 1.639 → 1.593", "Si3–O4 1.636 → 1.594", "Si4–O2 1.605 → 1.569"], "columns": "atom | place at x = 0, in Å from the defect's middle | move to x = 1, in Å | moments at x = 0 and 1, in μB | Bader charges likewise", "nearest_atoms": ["O1 | 1.52 -0.10 -0.08 | 0.02 -0.03 -0.02 | 0.00 0.00 | -1.34 -1.33", "C1 | 1.68 0.25 -1.38 | 0.01 0.00 -0.01 | 0.00 0.00 | 2.20 2.20", "C2 | -2.12 0.23 0.99 | -0.23 0.10 0.16 | 0.56 0.00 | 1.79 1.07", "O2 | -1.16 0.97 1.55 | 0.04 0.01 -0.10 | 0.12 0.00 | -1.47 -1.48", "O3 | -2.33 0.51 -0.32 | -0.04 -0.07 0.00 | 0.11 0.00 | -1.41 -1.43", "O4 | -1.97 -1.11 1.24 | -0.01 0.01 0.08 | 0.11 0.00 | -1.42 -1.43", "O5 | 3.04 0.49 -1.40 | 0.01 0.01 -0.01 | 0.00 0.00 | -1.36 -1.36", "O6 | 0.92 1.38 -1.74 | 0.01 0.00 0.01 | 0.00 0.00 | -1.44 -1.44", "O7 | 1.31 -0.76 -2.31 | 0.00 0.01 -0.02 | 0.00 0.00 | -1.42 -1.42", "Si1 | 3.28 -0.01 0.27 | 0.01 -0.01 -0.01 | 0.00 0.00 | 3.33 3.33", "Si2 | -3.71 0.22 -1.15 | 0.01 -0.02 0.00 | 0.02 0.00 | 3.34 3.33", "Si3 | -2.76 -1.99 2.37 | -0.01 0.02 0.03 | 0.02 0.00 | 3.34 3.33", "Si4 | -0.31 2.13 2.28 | -0.03 -0.04 -0.02 | 0.02 0.00 | 3.36 3.35", "O8 | -4.79 -0.35 -0.10 | -0.08 -0.09 -0.13 | 0.00 0.00 | -1.68 -1.68", "O9 | -3.76 -1.03 3.17 | -0.07 -0.09 0.11 | 0.01 0.00 | -1.68 -1.68"]}, "curves_in_HSE06": {"columns": "x | Q in u½Å | the cell's energy in eV above its own minimum, of C_Si–C_Si(-1) | of C_Si–C_Si(-2). Brackets mark a point that the curve leaves out, as one charge's electrons are changing their state there or before it, and a dash one that wasn't obtained.", "points": ["-2.07 | -4.43 | (2.471) | –", "-1.12 | -2.40 | 1.246 | (4.055)", "-0.66 | -1.42 | 0.551 | (3.187)", "-0.30 | -0.64 | 0.124 | 2.328", "0.00 | 0.00 | 0.000 | 1.557", "0.25 | 0.54 | 0.098 | 0.934", "0.50 | 1.07 | 0.402 | 0.431", "0.75 | 1.61 | 0.920 | 0.110", "1.00 | 2.14 | 1.649 | 0.000", "1.28 | 2.75 | 2.712 | 0.142", "1.58 | 3.39 | 4.081 | 0.594", "1.90 | 4.07 | 5.719 | 1.386", "2.25 | 4.81 | (7.479) | 2.577"]}, "host_crystal": {"primitive_cell_Å": ["4.9192 0.0000 0.0000", "-2.4596 4.2602 0.0000", "0.0000 0.0000 5.4160"], "supercell_matrix": [[-2, 1, 0], [-2, -3, 0], [2, 1, 2]], "nearest_image_Å": 13, "means_over_directions_in_r²SCAN": {"optical_permittivity": 2.4, "static_permittivity": 4.5, "mean_longitudinal_optical_phonon_meV": 124}, "masses_of_one_band_and_valley_in_HSE06": {"electron": {"density_of_states": 0.49, "harmonic_mean": 0.49}, "hole": {"density_of_states": 4.2, "harmonic_mean": 3.0}}}, "notes_on_the_results": {"notes_with_values_in_HSE06_unless_they_name_another_method": ["In C_Si–C_Si(-2), C has left its site.", "A level that involves a strongly relaxed state can depend on the cell. "]}, "run_times": ["HSE06 relaxation and search for lower electronic states in our DFT code, 3 runs (144 atoms): 18 to 25 s each on one H100.", "HSE06 in our DFT code: both charges' relaxations, the points of both curves, and the searches for lower electronic states (144 atoms): 161 s on one H100.", "HSE06 relaxation of the perfect supercell, and band edges in the primitive cell, in our DFT code (144 atoms): 15 s on one H200.", "HSE06 electron–phonon couplings with the band edges in our DFT code (144 atoms): 130 s on one H100.", "DD-r²SCAN in our DFT code: both charges' relaxations, the points of both curves, and the searches for lower electronic states (144 atoms): 188 s on one H100.", "DD-r²SCAN relaxation of the perfect supercell, and band edges in the primitive cell, in our DFT code (144 atoms): 14 s on one H200.", "HISS in our DFT code: both charges' relaxations, the points of both curves, and the searches for lower electronic states (144 atoms): 168 s on one H100.", "HISS relaxation of the perfect supercell, and band edges in the primitive cell, in our DFT code (144 atoms): 24 s on one H200.", "r²SCAN in our DFT code: both charges' relaxations, the points of both curves, and the searches for lower electronic states (144 atoms): 550 s on 32 vCPUs (Intel Xeon 6975P-C).", "r²SCAN relaxation of the perfect supercell, and band edges in the primitive cell, in our DFT code (144 atoms): 10 s on 32 vCPUs (AMD EPYC)."]}